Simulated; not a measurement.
{"formula": "RbTiO(PO4)", "space_group": "Pna2_1", "property": "a calculation that gave no result", "of": "relaxed structure and ground state", "method": {"name": "vdW-DF2", "program": "VASP 6.6.1", "in_general": "The crystal is relaxed with density functional theory in VASP, a plane-wave PAW code, using vdW-DF2, a nonlocal van der Waals functional, with spin. DFT starts from a learned potential's guess (PET-MAD or PET-OMat) where that lies near the starting structure, and from the starting structure too where the guess goes far. A few collinear magnetic orders are tried wherever a moment survives, and the relaxation keeps the starting symmetry unless such an order lowers it. All this is at 0 K, for perfectly ordered crystals, without zero-point energy, spin–orbit coupling or a Hubbard U. VASP gives the energies, forces and stresses, and our own optimiser moves the atoms and the cell, with the stress corrected for the finite cutoff."}, "notes": ["Its times may leave out other runs that it had begun."], "structure": {"relaxed_in": null, "starting_structure": "a measured one from the Crystallography Open Database", "before_relaxation": {"space_group": "Pna2_1", "cell": {"a": 12.963, "b": 6.503, "c": 10.561}, "sites": [["Rb", "4a", 0.1055, 0.1921, 0], ["Rb", "4a", 0.115, 0.7835, 0.2488], ["Ti", "4a", 0.1271, 0.4997, 0.5745], ["Ti", "4a", 0.2483, 0.768, 0.8231], ["P", "4a", 0.0003, 0.3331, 0.3169], ["P", "4a", 0.1799, 0.0019, 0.5623], ["O", "4a", 0.0145, 0.4791, 0.4286], ["O", "4a", 0.0136, 0.5389, 0.6943], ["O", "4a", 0.0945, 0.8062, 0.8376], ["O", "4a", 0.0981, 0.2018, 0.2952], ["O", "4a", 0.1129, 0.1904, 0.5901], ["O", "4a", 0.1138, 0.8115, 0.5322], ["O", "4a", 0.222, 0.4607, 0.4315], ["O", "4a", 0.2226, 0.5451, 0.6845], ["O", "4a", 0.2479, 0.4579, 0.1743], ["O", "4a", 0.249, 0.5437, 0.9474]]}}, "notes_on_the_results": {"notes": ["The electrons did not reach self-consistency."]}, "run_times": {"this_calculation": ["The learned potential PET-MAD, first guess at the structure, which DFT may not use (64 atoms): 24 s on 4 vCPUs (Intel Xeon).", "VASP, vdW-DF2 single point, with its SCF unconverged, 2 runs (64 atoms, 8 k-points, spin-polarised, light settings): 55 to 58 min each on 32 vCPUs (AMD EPYC).", "VASP, check of an input that wasn't run, unfinished: 2 s on 32 vCPUs (AMD EPYC).", "Together these used 60 vCPU-hours."]}}